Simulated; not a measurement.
{"formula": "TlInHfBr6", "space_group": "P-31c", "property": "electric field gradients and quadrupole couplings", "method": {"name": "r²SCAN+rVV10", "program": "dft", "known_error": "In our tests on 74 crystals, 83 quadrupole couplings of various elements lay typically 10% from the measured ones, and within 25% four times in five, though small ones can be far off."}, "notes": ["The gradients are for atoms at rest. Vzz is the tensor's principal value of largest size. A coupling is the size of eQVzz/h, for the isotope's tabulated quadrupole moment Q (Stone, IAEA, INDC(NDS)-0833, 2021).", "Spin–orbit coupling is left out, which can move the gradients at and beside Tl, In and Hf. In our tests it moved some heavy elements' by next to nothing, and Bi's in Bi₂Se₃ by over half.", "We haven't compared a gradient at Tl with measurement, so the known error doesn't cover it.", "The remaining notes are on the crystal's structure and ground state.", "The gap of a halide in r²SCAN+rVV10 is typically 25 to 35% too narrow, by our tests."], "values": {"sites": {"Tl": {"Vzz_1e21_V_per_m2": 4.47, "asymmetry": 0.0}, "In": {"Vzz_1e21_V_per_m2": 2.28, "asymmetry": 0.0, "isotope": "115In", "quadrupole_coupling_size_MHz": 42.5, "highest_NQR_line_MHz": 7.09}, "Hf": {"Vzz_1e21_V_per_m2": 0.73, "asymmetry": 0.0, "isotope": "177Hf", "quadrupole_coupling_size_MHz": 59.7, "highest_NQR_line_MHz": 12.8}, "Br": {"Vzz_1e21_V_per_m2": 13.9, "asymmetry": 0.79, "Vzz_axis": "towards a neighbouring Hf", "isotope": "79Br", "quadrupole_coupling_size_MHz": 104, "highest_NQR_line_MHz": 57.0}}}, "structure": {"cell": {"a": 7.809, "c": 12.204}, "sites": [["Tl", "2b", 0, 0, 0], ["In", "2c", "1/3", "2/3", 0.25], ["Hf", "2d", "2/3", "1/3", 0.25], ["Br", "12i", 0.0584, 0.3946, 0.6267]], "relaxed_in": "r²SCAN+rVV10", "starting_structure": "a calculated one from the Alexandria database"}, "ground_state": {"method": "r²SCAN+rVV10", "program": "dft", "energy_above_hull_meV_per_atom": 67, "magnetic_order": "none"}, "notes_on_the_results": {"notes": ["By Löwdin's projections, Br's p orbital along the axis of Vzz holds 1.70 electrons, and the two across it 1.82 each on average. These counts move charge from anions to cations, so they compare only between sites with like neighbours, and to about 0.03 electron. In our tests an imbalance of under 0.2 electron followed the gradient poorly."]}, "run_times": {"this_property": ["r²SCAN+rVV10 single point with electric field gradients (18 atoms, 75 k-points): 15 s on 16 vCPUs (Intel Xeon).", "r²SCAN+rVV10 single point (18 atoms, 75 k-points): 13 s on 16 vCPUs (Intel Xeon).", "Together these used 7.5 vCPU-minutes."]}}